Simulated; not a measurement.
{"formula": "Sc2Ge2O7", "space_group": "C2/m", "property": "Seebeck coefficient against doping and temperature", "of": {"carriers": "holes"}, "method": {"name": "Boltzmann equation at a constant relaxation time, on r²SCAN's bands with spin–orbit coupling", "program": "The DFT code and BoltzTraP2 26.3.1", "known_error": "In our only tests with gaps over 1 eV in r²SCAN, on three oxides and TiCoSb, whose gaps reach 2.2 eV, it fell short of all 14 measured coefficients, typically by a third."}, "notes": ["BoltzTraP2 interpolated the bands from 275 k-points that symmetry leaves distinct, and misses further points near the edges by about 1 meV.", "Each mass is that of one parabolic band with as many holes and the same conductivity or Seebeck coefficient.", "The values without an axis are for grains of all orientations side by side. In so low a symmetry the axes are the conductivity's principal ones, which are found anew at each doping and temperature.", "While one sign of carrier conducts, the coefficient depends on how the relaxation time changes with energy, and not on its length. The second set of values has scattering in proportion to the density of states, which in doped crystals missed measurements by more, nearly always falling short, and sometimes had the wrong sign.", "Doping only moves the Fermi level in the static crystal's bands, which is crude at 10²¹ per cm³. Phonon drag and polarons are left out, and whether the crystal can be so doped or so heated isn't calculated.", "The remaining notes are on the crystal's structure and ground state.", "The gap in r²SCAN is typically 20 to 30% too narrow, by our tests."], "caution": "Some of these results are doubtful; see the notes after them.", "structure": {"cell": {"a": 6.567, "b": 8.7, "c": 4.921, "beta": 102.69}, "sites": [["Sc", "4g", 0, 0.3094, 0], ["Ge", "4i", 0.2368, 0, 0.4037], ["O", "2c", 0, 0, 0.5], ["O", "4i", 0.4128, 0, 0.7295], ["O", "8j", 0.2382, 0.1669, 0.2045]], "relaxed_in": "r²SCAN", "starting_structure": "a calculated one from the Open Quantum Materials Database"}, "values": {"net_doping_per_cm3": [1e+18, 1e+19, 1e+20, 1e+21], "seebeck_coefficient_microvolt_per_K": {"300 K": [789, 591, 393, 198], "600 K": [848, 650, 451, 253], "900 K": [890, 692, 494, 296]}, "seebeck_coefficient_with_scattering_by_density_of_states_microvolt_per_K": {"300 K": [738, 540, 343, 160], "600 K": [838, 640, 442, 249], "900 K": [887, 689, 490, 295]}, "seebeck_coefficient_by_axis_microvolt_per_K": {"best conducting": {"300 K": [785, 587, 389, 195], "600 K": [842, 644, 445, 247], "900 K": [883, 684, 486, 289]}, "second": {"300 K": [798, 599, 401, 203], "600 K": [853, 655, 457, 259], "900 K": [892, 694, 496, 298]}, "third": {"300 K": [791, 593, 394, 199], "600 K": [855, 657, 459, 262], "900 K": [904, 706, 507, 311]}}, "conductivity_over_relaxation_time_1e18_per_ohm_m_s": {"300 K": [0.0042, 0.042, 0.42, 3.9], "600 K": [0.0029, 0.029, 0.28, 2.7], "900 K": [0.0023, 0.023, 0.23, 2.2]}, "conductivity_over_relaxation_time_by_axis_1e18_per_ohm_m_s": {"best conducting": {"300 K": [0.0068, 0.068, 0.67, 6.2], "600 K": [0.0044, 0.044, 0.44, 4.1], "900 K": [0.0035, 0.035, 0.34, 3.3]}, "second": {"300 K": [0.0031, 0.031, 0.31, 3.0], "600 K": [0.0022, 0.022, 0.22, 2.1], "900 K": [0.0018, 0.018, 0.18, 1.8]}, "third": {"300 K": [0.0028, 0.028, 0.28, 2.6], "600 K": [0.0019, 0.019, 0.19, 1.8], "900 K": [0.0017, 0.017, 0.16, 1.6]}}, "fermi_level_below_the_valence_band_top_eV": {"300 K": [-0.18, -0.12, -0.06, 0.01], "600 K": [-0.41, -0.3, -0.18, -0.05], "900 K": [-0.66, -0.48, -0.31, -0.12]}, "conductivity_mass_in_electron_masses": {"300 K": [6.6, 6.7, 6.7, 7.2], "600 K": [9.9, 9.9, 9.9, 10], "900 K": [12, 12, 12, 13]}, "seebeck_mass_in_electron_masses": {"300 K": [9.9, 9.9, 9.9, 9.4], "600 K": [7.8, 7.8, 7.8, 7.5], "900 K": [7.2, 7.2, 7.2, 7.1]}, "highest_power_factor_over_relaxation_time_1e10_W_per_m_K2_s": {"300 K": 15, "600 K": 17, "900 K": 20}, "doping_at_that_power_factor_per_cm3": {"300 K": 1e+21, "600 K": 1e+21, "900 K": 1e+21}, "seebeck_coefficient_at_that_power_factor_microvolt_per_K": {"300 K": 198, "600 K": 253, "900 K": 296}, "gap_of_these_bands_eV": 5.07}, "ground_state": {"method": "r²SCAN", "program": "dft", "energy_above_hull_meV_per_atom": 10, "magnetic_order": "none"}, "notes_on_the_results": {"notes": ["The holes are so heavy that they may hop rather than move in bands, which the calculation assumes.", "The bands have a gap of 5.07 eV, against a gap of 5.07 eV without spin–orbit coupling.", "Within 0.3 eV of their top, the valence bands have maxima at a point near k = (0.22, 0, 0.14) (2 valleys), at the zone-boundary point k = (0.5, 0.5, −0.5) (2 valleys, 0.02 eV lower), at the zone-boundary point k = (0, 0, 0.5) (one valley, 0.10 eV lower), at the zone-boundary point k = (0, 1, 0.5) (one valley, 0.21 eV lower) and further off at other points. Here k is in the reciprocal axes of the conventional cell. Valleys with a barrier of under 15 meV between them count as one.", "The highest power factor is sought among the dopings of 10¹⁷ to 10²¹ per cm³ that give the coefficient the carriers' own sign, and leave the Fermi level within 0.5 eV of the gap. At 300, 600 and 900 K it is still rising at one of those limits.", "The remaining notes are on the crystal's structure and ground state.", "The crystal lies 10 meV per atom above another structure of this formula, one from the Materials Project in space group Fd-3m."]}, "run_times": {"this_property": ["r²SCAN+SOC single point with band energies, 3 runs (11 atoms, 80 k-points): from 11 s (bands at 5 k-points) to 1.8 min (bands at 226 k-points) on 16 vCPUs, summing to 2.5 min.", "BoltzTraP2, band interpolation and Boltzmann transport (11 atoms, 14 bands, 275 irreducible k-points): 8 s on 4 vCPUs (AMD EPYC).", "BoltzTraP2, band interpolation and search for valleys (11 atoms, 14 bands, 275 irreducible k-points): 4 s on 4 vCPUs (AMD EPYC).", "Together these used 41 vCPU-minutes."]}}